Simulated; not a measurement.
{"formula": "CuAlTe2", "space_group": "Pm", "property": "electronic permittivity and Born charges", "method": {"name": "HSE06 perturbation theory, with the ions held, on the structure from r²SCAN+rVV10", "program": "dft", "known_error": "In our tests of HSE06 on 19 crystals without moments, the electronic permittivity was typically 2% from the measured one, and at worst 35% too low."}, "notes": ["Those differ slightly, which adds to the error of any difference between the runs, and can by itself fail a check.", "The indices and the reflectance, at normal incidence, hold well below the gap and above the vibrations, and the polarisability is by Clausius and Mossotti's relation. A single permittivity is a mean over directions, and the single index and the reflectance follow from the mean electronic permittivity. The principal indices are listed lowest first, and the birefringence is their spread.", "Tensors have x along a and y in the plane of a and b, and a Born tensor is that of the atom at its site's listed position, with a row for each direction of the field. An element's sites are numbered in the structure's order.", "The structure's stability wasn't tested in HSE06.", "The values leave out spin–orbit coupling.", "The remaining notes are on the crystal's structure and ground state.", "r²SCAN+rVV10 puts Cu's and Ag's filled d levels too high, so such a compound's gap is typically 0.6 to 1.1 eV too narrow, and can close.", "With spin–orbit coupling a gap in r²SCAN+rVV10 is usually too narrow, so it needn't be nearer the real one than the gap without."], "caution": "Some of these results are doubtful; see the notes after them.", "values": {"electronic_permittivity": 7.32, "refractive_index": 2.71, "principal_refractive_indices": [2.531, 2.782, 2.796], "birefringence": 0.265, "reflectance_below_the_gap": 0.212, "electronic_polarisability_Å3_per_formula_unit": 17.1, "electronic_permittivity_tensor": [[7.79, 0, -0.2], [0, 7.74, 0], [-0.2, 0, 6.44]], "born_charges_e": [{"site": "Cu", "mean": 0.54, "tensor": [[0.6, 0, 0.05], [0, 0.6, 0], [0, 0, 0.43]]}, {"site": "Al", "mean": 2.31, "tensor": [[2.91, 0, -0.02], [0, 2.91, 0], [-0.1, 0, 1.1]]}, {"site": "Te1", "mean": -1.43, "tensor": [[-1.36, 0, -0.03], [0, -2.18, 0], [-0.01, 0, -0.77]]}, {"site": "Te2", "mean": -1.42, "tensor": [[-2.16, 0, -0.01], [0, -1.33, 0], [0.11, 0, -0.76]]}]}, "measured": ["Measured on CuAlTe2 (chalcopyrite, I-42d): refractive index 3.3."], "structure": {"cell": {"a": 4.091, "b": 4.085, "c": 6.309, "beta": 90.81}, "sites": [["Cu", "1a", 0, 0, 0], ["Al", "1b", 0.4561, 0.5, 0.9987], ["Te", "1a", 0.4845, 0, 0.7301], ["Te", "1b", 0.9565, 0.5, 0.2677]], "relaxed_in": "r²SCAN+rVV10", "starting_structure": "a calculated one from the Alexandria database"}, "ground_state": {"method": "r²SCAN+rVV10", "program": "dft", "energy_above_hull_meV_per_atom": 55, "magnetic_order": "none"}, "notes_on_the_results": {"notes": ["The field's first k-mesh was too coarse, so HSE06's response is from a finer one.", "Light that passes straight through the layers has indices of 2.782 and 2.790, which differ by 0.008.", "Where the gap without exact exchange is narrow or closed, as it is here, HSE06's electronic permittivity can be far off.", "The remaining notes are on the crystal's structure and ground state.", "The crystal lies 55 meV per atom above another structure of this formula, a measured one (COD 1542203) in space group I-42d."]}, "run_times": {"this_property": ["HSE06 single point (4 atoms, 72 k-points): 17 s on 16 vCPUs (AMD EPYC).", "HSE06 DFPT permittivity and Born charges with their ground state (4 atoms, 72 k-points): 5.4 min on 16 vCPUs (AMD EPYC).", "HSE06 DFPT permittivity and Born charges with their ground state (4 atoms, 350 k-points, 480-point k-mesh for the field's response in a reduced basis, 2,304-point k-mesh for the sum of the electric susceptibility, 3×3×3 k-mesh for the exact exchange in that response): 19 min on 32 vCPUs (AMD EPYC).", "r²SCAN DFPT permittivity and Born charges with their ground state (4 atoms, 72 k-points): 61 s on 4 vCPUs (AMD EPYC).", "r²SCAN DFPT permittivity and Born charges with their ground state (4 atoms, 216 k-points, 1,000-point k-mesh for the density and further k-points of its own for the field's response): 34 s on 16 vCPUs (AMD EPYC).", "Together these used 12 vCPU-hours."]}}